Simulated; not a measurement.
{"formula": "Ag3NbS4", "space_group": "P-43m", "property": "point defect", "of": {"defect": "Ti on Nb's site"}, "method": {"name": "HSE06 supercell at one k-point, with the atoms held where r²SCAN+rVV10 left them after a search in PBEsol, and corrected for its size", "program": "VASP 6.6.1, with our DFT code for the band gap and the permittivities, and pydefect 0.10.1 for the correction"}, "notes": ["Charges from +3 to −1 were calculated, in a supercell of 48 atoms whose images lie 10.4 Å apart. There, at one mean-value k-point, away from Γ, VASP relaxed 15 defect structures with PBEsol, and then, with r²SCAN+rVV10, the best at each charge that the defect held. A relaxation stops, often at its first step in the second functional, once it is predicted to gain under 4 meV more in the first or 8 meV in the second, and that gain is counted. One that runs out of steps may have up to 50 meV left. The size correction (after Kumagai and Oba) uses a static permittivity of 5.2.", "Where Ti has a partly filled d or f shell, its levels are less sure, since its structures and spins come from semilocal functionals, and a hybrid too can misplace such a shell.", "Only the nearest neighbours are listed, so longer bonds may be left out.", "The remaining notes are on the crystal's structure and ground state.", "r²SCAN+rVV10 puts Cu's and Ag's filled d levels too high, so such a compound's gap is typically 0.6 to 1.1 eV too narrow, and can close."], "caution": "Some of these results are doubtful; see the notes after them.", "structure": {"cell": {"a": 5.988}, "sites": [["Ag", "3c", 0, 0.5, 0.5], ["Nb", "1b", 0.5, 0.5, 0.5], ["S", "4e", 0.2741, 0.2741, 0.2741]], "relaxed_in": "r²SCAN+rVV10", "starting_structure": "a calculated one, made by putting other elements into a structure from the Materials Project or the Crystallography Open Database and relaxing it with the learned potential PET-OMat"}, "values": {"host_band_gap_eV": 2.56, "stable_charges": [0, -1], "transition_levels": [{"charges": "0/-1", "above_valence_band_eV": null, "below_conduction_band_eV": null}]}, "ground_state": {"method": "r²SCAN+rVV10", "program": "our DFT code", "energy_above_hull_meV_per_atom": 41, "magnetic_order": "none"}, "notes_on_the_results": {"notes": ["VASP then ran HSE06 on three of the defect's structures and on the perfect cell, with the atoms held. Those are the states that were stable in r²SCAN or might become so, with any other spin that lay lowest in PBEsol but that neither of the two could hold, and the hybrid hasn't tested any other charge. The valence-band top is the perfect cell's highest level, moved by r²SCAN's step from its k-point to the true top, and the gap of 2.6 eV is HSE06's by our DFT code.", "A carrier that is widely spread in r²SCAN isn't shown to be localised in the hybrid. In so small a cell its exchange with itself and the size correction then make its level too deep, so that isn't settled. In our tests such acceptors came out 0.15 to 0.35 eV deeper than measured.", "As the Fermi level rises through the gap, the defect's charge goes from 0 to −1. (0/−1) isn't settled, and came out 0.56 eV above the valence-band top and 2.00 eV below the conduction-band bottom. No positive state was found to be stable in the gap (though the crossing (+1/0) lies only 0.08 eV inside the valence band).", "Counting from the valence-band top, the study from r²SCAN+rVV10's energies, in the same gap, has (+1/0) at 0.17 eV; (0/−1) at 0.38 eV. Not all of that study's levels are settled.", "At a charge of −1, it has 4 S at 2.33 Å, where Nb had 4 S at 2.34 Å. At a charge of 0, with one unpaired electron, it has 4 S at 2.32 Å, where Nb had 4 S at 2.34 Å.", "HSE06 often makes so wide a gap too narrow, by a few tenths of an eV or, in the widest, by over 2 eV, so levels may lie further from one edge or both than is given, and one just inside the true gap may be missed."], "on_the_method": {"known_error": "Only two deep acceptors' levels were checked, which were 0.06 and 0.13 eV deeper than measured."}}, "run_times": {"this_property": ["Our DFT code, r²SCAN single point, 2 runs (8 atoms): 8 s (54 k-points) and 12 s (256 k-points) on 4 vCPUs (AMD EPYC).", "Our DFT code, r²SCAN single point with band energies, 2 runs (8 atoms, 54 k-points): 11 s (bands at 19 k-points) and 13 s (bands at 13 k-points) on 4 vCPUs (AMD EPYC).", "Our DFT code, HSE06 single point with band energies (8 atoms, 54 k-points, bands at 2 k-points): 43 s on 16 vCPUs (AMD EPYC).", "Our DFT code, r²SCAN single point with band energies (8 atoms, 5×5×5 k-mesh, bands at 4 k-points): 6 s on 4 vCPUs (Intel Xeon).", "Our DFT code, r²SCAN DFPT Γ-point phonons, permittivity and Born charges with their ground state (8 atoms, 5×5×5 k-mesh, further k-points of its own for the field's response): 26 s on 16 vCPUs (AMD EPYC).", "pydefect, finite-size charge corrections, 21 runs: 2 to 3 s each on 4 vCPUs (AMD EPYC), summing to 59 s.", "Its runs, timed or not, include those on the perfect crystal, and the semilocal search for the defect's structures."]}}